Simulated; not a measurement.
{"formula": "MgCuSi", "space_group": "Imm2", "property": "electric field gradients and quadrupole couplings", "method": {"name": "r²SCAN", "program": "dft", "known_error": "In our tests on 74 crystals, 83 quadrupole couplings of various elements lay typically 10% from the measured ones, and within 25% four times in five, though small ones can be far off."}, "notes": ["The gradients are for atoms at rest. Vzz is the tensor's principal value of largest size. A coupling is the size of eQVzz/h, for the isotope's tabulated quadrupole moment Q (Stone, IAEA, INDC(NDS)-0833, 2021). A site's number counts its element's sites in the structure's order."], "caution": "Some of these results are doubtful; see the notes after them.", "structure": {"cell": {"a": 4.075, "b": 6.238, "c": 7.116}, "sites": [["Mg", "2a", 0, 0, 0], ["Mg", "2b", 0, 0.5, 0.0823], ["Cu", "4d", 0, 0.2203, 0.3807], ["Si", "4d", 0, 0.3011, 0.7095]], "relaxed_in": "r²SCAN", "starting_structure": "a calculated one from the Alexandria database"}, "values": {"sites": {"Mg1": {"Vzz_1e21_V_per_m2": 0.34, "asymmetry": 0.53, "isotope": "25Mg", "quadrupole_coupling_size_MHz": 1.62, "highest_NQR_line_MHz": 0.463}, "Mg2": {"Vzz_1e21_V_per_m2": -0.22, "asymmetry": 0.37, "isotope": "25Mg", "quadrupole_coupling_size_MHz": 1.06, "highest_NQR_line_MHz": 0.309}, "Cu": {"Vzz_1e21_V_per_m2": 4.71, "asymmetry": 0.02, "Vzz_axis": "along b", "isotope": "63Cu", "quadrupole_coupling_size_MHz": 25.1, "highest_NQR_line_MHz": 12.5}, "Si": {"Vzz_1e21_V_per_m2": 3.72, "asymmetry": 0.03}}}, "ground_state": {"method": "r²SCAN", "program": "dft", "energy_above_hull_meV_per_atom": 61, "magnetic_order": "none"}, "notes_on_the_results": {"notes": ["Among the atoms of Cu, Vzz lies along 2 different directions.", "By Löwdin's projections, Cu's d orbitals hold 9.76 electrons, and dxy + dx²−y² − (dxz + dyz)/2 − dz² is −0.05, with z along the axis of Vzz. These counts move charge from anions to cations, so they compare only between sites with like neighbours, and to about 0.03 electron. A positive imbalance makes Vzz more positive, but uneven p orbitals, which aren't counted, often outweigh it.", "At Mg1, Mg2 and Si, a coarser mesh of k-points may change the gradient by up to a quarter, or by 0.04 × 10²¹ V/m² where it is small.", "The remaining notes are on the crystal's structure and ground state.", "Another structure of this formula, one from Alexandria in space group P4/nmm, lies 22 meV per atom below the crystal."]}, "run_times": {"this_property": ["r²SCAN single point with electric field gradients, 2 runs (6 atoms): 22 s (2,304 k-points) and 29 s (4,608 k-points) on 16 vCPUs (Intel Xeon).", "r²SCAN single point (6 atoms, 1,008 k-points): 49 s on 4 vCPUs (Intel Xeon).", "Together these used 17 vCPU-minutes."]}}